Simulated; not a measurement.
{"material": "amorphous SiO₂/largely crystalline HfO₂ with an oxide layer of In, at 3.6×10¹⁴ cations/cm²", "family": "thinner and thicker dipole layers between amorphous silica and largely crystalline hafnia", "design": {"dopant": "In", "codopant": null, "share": 50, "cations": 4}, "added_cations_1e14_per_cm2": {"In": 3.63}, "method": "Learned potentials made this structure. NEP89 quenched the two films, and PET-MAD relaxed them, and then, with every mass set to 25 u, melted the middle of the stack at 5000 K, held it at 3200 K for 4.5 ps, cooled it to 1400 K in 9 ps and then to 100 K, and relaxed it. r²SCAN at 500 eV (PAW, Γ point, dipole correction) then relaxed it for up to 12 steps, towards 0.12 eV/Å. Atoms tagged 0 stayed where the potentials put them, and those tagged 2 moved as one body. The undoped stacks' and crystalline oxides' values were calculated beforehand in the DFT code, with the same PAW files. A threshold shift is the vacuum step of a blank, which is the same stack with a layer of HfO₂, less this stack's. The blank's layer has as many cations as this one. What HSE06 adds to the blank is taken from a blank with eight. No cell was tested for whether bonds still join the silica to the hafnia.", "check_against_measurements": "At this dose the method failed its check. With La, Al and Y, mean shifts from the blank were 0.165 V off, where predicting no shift gives 0.166, though the three came out in the measured order. From the stack with no layer, which wasn't the check's zero, they were 0.05 V off. The measured values were interpolated or scaled from other doses, and the other elements and quantities are unchecked at this one. No measured shift was compared for In.", "limits": "There is no silicon channel, gate metal or fixed charge, and the layer was put at the interface by hand. The potentials have no explicit long-range electrostatics. PET-MAD's energies favour large dipoles more than r²SCAN's do, so it probably exaggerates differences between layers. The slab's free faces can set its gap. The melt's height is fixed by an assumed volume for each oxide, which the added thickness mostly repeats.", "note": "This is one small glass. Its step scatters from glass to glass by 0.6 to 1.2 V, depending on the layer, so only the mean of many is a prediction. A state's shares are as the DFT code divides it among the atoms, and another division would give other shares.", "zero_of_the_shifts": "The blank only adds HfO₂ to HfO₂, which should shift nothing, yet its vacuum step lies 0.21 ± 0.05 V from that of the stack with no layer, for an unknown cause. So the zero of these shifts is unsure by about that much, and those from the blank were mostly more negative than the measured ones. This layer's mean shift is negative from the blank and positive from the stack with no layer, so the calculation doesn't show which way it moves a threshold.", "threshold_shift_of_all_cells_V": {"mean": -0.152, "standard_error": 0.062, "cells": 127, "mean_from_the_stack_with_no_layer": 0.06}, "r2SCAN": {"vacuum_step_hafnia_less_silica_eV": -0.576, "slab_gap_eV": 3.444, "highest_filled_state_shares": {"O": 0.95, "Si": 0.0, "Hf": 0.02, "In": 0.03}, "lowest_empty_state_shares": {"O": 0.57, "Si": 0.02, "Hf": 0.17, "In": 0.24}, "threshold_shift_V": -0.871, "largest_force_left_eV_per_angstrom": 0.152, "dopants": {"In": {"effective_coordination_number": 5.42, "oxygen_bond_angstrom": 2.178, "share_of_its_oxygens_on_Si": 0.06, "share_of_its_oxygens_on_Hf": 0.94}}, "Si_O_Si_bridges": 48, "oxygens_on_one_Si": 1, "O_O_bonds": 0}, "structure_from_the_learned_potentials": {"cell_angstrom": [10.5, 10.5, 28.0], "elements": "O Si O O O O Si O O O Si O O Si O O Si Si Si O O Si O O O Si Si O Si O O O Si O O Si Si O O Si O Si O Si O O O O Si Si O O Si O O Si O O Si O O O O O O O Si O O O Si O O O Hf O O O O O Hf O O Hf O O Hf O O O Hf O O O Hf O O O Hf O Hf O O O O O O O O O O O Hf O O Hf Hf Hf O O Hf O O Hf Hf Hf Hf Hf Hf Hf O O O Hf Hf Hf O O O O O O Hf O O O In O O In In O O In", "tags": "0100100010110011011101001011001101001001100010000001001000010111011011111122122211121122122121122121112221121222221121222221212221111111211112121111111111", "positions_angstrom": [[7.891, 5.193, 6.461], [9.331, 1.783, 10.534], [6.822, 0.282, 8.19], [1.609, 0.13, 8.141], [1.86, 1.569, 10.432], [0.536, 1.276, 6.019], [8.693, 3.921, 7.125], [8.406, 7.182, 8.162], [3.528, 8.961, 12.107], [0.491, 7.145, 8.054], [8.808, 4.674, 10.237], [7.809, 1.708, 10.009], [2.058, 3.404, 5.511], [9.74, 7.282, 9.1], [9.663, 6.088, 10.254], [7.077, 8.876, 10.035], [4.563, 2.6, 8.399], [2.358, 7.983, 11.576], [3.261, 5.088, 11.648], [7.28, 4.981, 10.738], [5.439, 8.671, 7.894], [9.974, 9.34, 11.348], [3.94, 5.146, 5.372], [1.858, 6.798, 5.781], [3.028, 5.224, 10.046], [4.308, 0.776, 6.07], [6.022, 5.95, 11.106], [0.911, 8.704, 11.85], [6.03, 9.64, 9.044], [7.02, 7.79, 5.988], [6.082, 9.741, 12.305], [3.956, 1.094, 12.017], [7.302, 1.797, 8.456], [9.861, 8.728, 9.836], [4.41, 7.724, 5.626], [0.564, 7.515, 6.458], [7.128, 8.675, 11.643], [9.622, 7.086, 5.83], [4.414, 2.258, 5.322], [3.169, 2.215, 11.155], [9.79, 0.492, 11.449], [1.221, 1.483, 8.943], [6.127, 2.892, 8.497], [3.434, 6.524, 6.108], [4.856, 5.219, 11.985], [3.928, 3.719, 7.445], [5.436, 10.142, 5.713], [4.317, 1.161, 7.662], [8.194, 6.815, 6.581], [3.628, 3.622, 5.856], [8.135, 2.38, 7.172], [2.442, 6.428, 12.313], [0.884, 2.815, 6.44], [3.536, 6.479, 7.718], [10.136, 1.548, 9.16], [1.424, 10.497, 6.519], [8.848, 4.271, 8.685], [2.868, 0.084, 5.783], [5.616, 8.594, 6.277], [9.454, 3.366, 11.058], [0.703, 9.109, 6.2], [6.664, 7.15, 12.028], [2.796, 3.568, 12.038], [4.856, 10.138, 10.066], [10.112, 3.799, 6.351], [4.074, 2.678, 9.915], [3.646, 6.543, 9.309], [1.507, 2.741, 7.956], [5.22, 6.579, 9.82], [8.661, 8.79, 12.163], [4.592, 10.126, 11.701], [2.746, 7.733, 10.002], [1.617, 6.412, 17.02], [6.741, 8.566, 18.416], [10.12, 0.631, 21.149], [8.373, 10.015, 20.862], [10.048, 0.9, 19.028], [6.621, 9.693, 22.674], [8.372, 7.291, 20.67], [8.368, 2.042, 20.662], [8.996, 1.364, 15.184], [8.233, 3.644, 17.728], [1.712, 1.386, 14.328], [4.87, 8.546, 22.251], [10.14, 8.405, 17.97], [9.682, 10.228, 14.623], [1.369, 8.547, 22.254], [1.369, 4.769, 20.864], [5.179, 0.238, 16.887], [4.87, 10.016, 20.859], [8.369, 3.292, 22.248], [1.669, 3.675, 17.696], [8.371, 4.766, 20.862], [3.092, 6.06, 19.062], [8.417, 7.507, 18.609], [3.121, 2.0, 22.618], [3.125, 7.251, 22.627], [10.072, 6.008, 19.014], [6.62, 5.88, 21.153], [8.085, 0.669, 16.773], [7.962, 6.8, 15.0], [7.193, 1.302, 14.385], [4.868, 4.768, 20.863], [6.617, 7.252, 22.622], [6.619, 2.001, 22.616], [3.025, 1.796, 16.522], [0.222, 4.581, 15.286], [4.866, 7.293, 20.667], [3.14, 0.885, 19.071], [4.868, 2.042, 20.662], [10.116, 1.999, 22.621], [1.369, 10.017, 20.861], [3.12, 0.631, 21.147], [1.367, 7.295, 20.672], [3.297, 8.558, 18.437], [8.353, 1.747, 18.445], [8.371, 8.545, 22.253], [3.274, 4.969, 17.346], [3.119, 9.693, 22.674], [1.366, 2.044, 20.664], [4.868, 3.292, 22.248], [10.122, 9.692, 22.678], [10.117, 7.25, 22.63], [1.566, 7.651, 18.578], [10.119, 5.882, 21.156], [1.649, 2.988, 15.512], [1.368, 3.295, 22.25], [6.622, 0.629, 21.146], [3.119, 5.883, 21.155], [6.213, 10.316, 15.26], [9.898, 7.206, 14.826], [10.416, 2.241, 16.453], [6.562, 1.136, 19.022], [6.609, 4.911, 17.216], [5.02, 7.594, 18.603], [4.724, 1.607, 18.187], [6.619, 4.441, 22.676], [6.694, 6.013, 19.011], [8.279, 6.376, 16.94], [4.965, 3.629, 17.652], [4.466, 10.219, 14.4], [10.119, 4.44, 22.678], [2.732, 10.485, 15.306], [3.118, 4.441, 22.678], [7.008, 8.46, 15.141], [2.857, 4.705, 15.355], [1.423, 6.388, 14.874], [4.935, 6.252, 17.079], [1.926, 8.495, 14.911], [1.357, 1.404, 18.151], [0.065, 8.959, 15.916], [1.496, 10.136, 16.945], [6.901, 5.136, 15.263], [10.222, 4.712, 17.362]]}, "structure_after_r2SCAN": {"cell_angstrom": [10.5, 10.5, 28.0], "elements": "O Si O O O O Si O O O Si O O Si O O Si Si Si O O Si O O O Si Si O Si O O O Si O O Si Si O O Si O Si O Si O O O O Si Si O O Si O O Si O O Si O O O O O O O Si O O O Si O O O Hf O O O O O Hf O O Hf O O Hf O O O Hf O O O Hf O O O Hf O Hf O O O O O O O O O O O Hf O O Hf Hf Hf O O Hf O O Hf Hf Hf Hf Hf Hf Hf O O O Hf Hf Hf O O O O O O Hf O O O In O O In In O O In", "tags": "0100100010110011011101001011001101001001100010000001001000010111011011111122122211121122122121122121112221121222221121222221212221111111211112121111111111", "positions_angstrom": [[7.891, 5.193, 6.461], [9.334, 1.778, 10.495], [6.822, 0.282, 8.19], [1.609, 0.13, 8.141], [1.815, 1.607, 10.438], [0.536, 1.276, 6.019], [8.693, 3.921, 7.125], [8.406, 7.182, 8.162], [3.703, 8.905, 11.992], [0.491, 7.145, 8.054], [8.83, 4.664, 10.235], [7.812, 1.737, 10.0], [2.058, 3.404, 5.511], [9.74, 7.282, 9.1], [9.667, 6.091, 10.256], [7.152, 8.811, 9.927], [4.563, 2.6, 8.399], [2.472, 8.065, 11.472], [3.294, 5.107, 11.631], [7.308, 4.948, 10.747], [5.439, 8.671, 7.894], [10.062, 9.34, 11.313], [3.94, 5.146, 5.372], [1.858, 6.798, 5.781], [3.048, 5.257, 10.04], [4.308, 0.776, 6.07], [6.06, 5.931, 11.094], [1.034, 8.782, 11.759], [6.03, 9.64, 9.044], [7.02, 7.79, 5.988], [6.382, 9.788, 12.228], [4.027, 1.193, 11.87], [7.302, 1.797, 8.456], [9.916, 8.738, 9.797], [4.41, 7.724, 5.626], [0.564, 7.515, 6.458], [7.249, 8.637, 11.517], [9.622, 7.086, 5.83], [4.414, 2.258, 5.322], [3.144, 2.256, 11.119], [9.784, 0.474, 11.388], [1.221, 1.483, 8.943], [6.127, 2.892, 8.497], [3.434, 6.524, 6.108], [4.883, 5.223, 11.967], [3.928, 3.719, 7.445], [5.436, 10.142, 5.713], [4.317, 1.161, 7.662], [8.194, 6.815, 6.581], [3.628, 3.622, 5.856], [8.135, 2.38, 7.172], [2.488, 6.494, 12.24], [0.884, 2.815, 6.44], [3.536, 6.479, 7.718], [10.126, 1.54, 9.116], [1.424, 10.497, 6.519], [8.848, 4.271, 8.685], [2.868, 0.084, 5.783], [5.616, 8.594, 6.277], [9.497, 3.354, 11.038], [0.703, 9.109, 6.2], [6.749, 7.138, 11.984], [2.76, 3.613, 12.027], [4.994, 10.154, 10.17], [10.112, 3.799, 6.351], [3.993, 2.776, 9.864], [3.692, 6.55, 9.292], [1.507, 2.741, 7.956], [5.268, 6.554, 9.8], [8.784, 8.633, 12.075], [4.732, 10.199, 11.921], [2.789, 7.764, 9.907], [1.876, 6.506, 16.432], [6.95, 8.704, 17.796], [10.348, 0.751, 20.485], [8.601, 10.135, 20.198], [10.233, 1.056, 18.365], [6.849, 9.813, 22.01], [8.599, 7.412, 20.006], [8.596, 2.162, 19.999], [9.233, 1.532, 14.517], [8.41, 3.791, 17.077], [1.997, 1.443, 13.873], [5.098, 8.666, 21.587], [10.396, 8.552, 17.38], [9.878, 10.347, 14.05], [1.597, 8.667, 21.591], [1.597, 4.889, 20.201], [5.189, 0.373, 16.08], [5.097, 10.136, 20.195], [8.597, 3.413, 21.585], [1.817, 3.844, 17.092], [8.598, 4.887, 20.198], [3.362, 6.194, 18.417], [8.637, 7.651, 17.959], [3.349, 2.12, 21.954], [3.352, 7.372, 21.963], [10.274, 6.131, 18.36], [6.848, 6.0, 20.489], [8.185, 0.859, 16.059], [8.244, 7.022, 14.318], [7.452, 1.479, 13.673], [5.096, 4.888, 20.199], [6.844, 7.372, 21.958], [6.847, 2.121, 21.952], [3.292, 2.114, 15.989], [0.47, 4.764, 14.648], [5.094, 7.413, 20.003], [3.396, 1.04, 18.417], [5.096, 2.162, 19.998], [10.344, 2.119, 21.957], [1.597, 10.137, 20.198], [3.347, 0.751, 20.483], [1.594, 7.415, 20.008], [3.532, 8.691, 17.731], [8.55, 1.899, 17.772], [8.599, 8.665, 21.589], [3.534, 5.058, 16.722], [3.346, 9.813, 22.011], [1.594, 2.164, 20.001], [5.096, 3.413, 21.584], [10.349, 9.812, 22.014], [10.345, 7.37, 21.967], [1.817, 7.767, 17.95], [10.347, 6.003, 20.492], [1.854, 3.15, 14.895], [1.596, 3.415, 21.587], [6.85, 0.75, 20.483], [3.346, 6.003, 20.491], [6.526, 10.485, 14.59], [10.192, 7.424, 14.314], [10.553, 2.449, 15.798], [6.772, 1.234, 18.324], [6.847, 5.098, 16.511], [5.243, 7.702, 17.948], [4.956, 1.763, 17.521], [6.847, 4.561, 22.012], [6.92, 6.157, 18.34], [8.516, 6.531, 16.284], [5.25, 3.772, 17.019], [4.7, 10.357, 13.681], [10.347, 4.56, 22.014], [3.097, 10.692, 14.985], [3.346, 4.561, 22.014], [7.276, 8.645, 14.673], [3.11, 4.821, 14.758], [1.662, 6.583, 14.346], [5.145, 6.376, 16.406], [2.269, 8.727, 14.558], [1.57, 1.712, 17.658], [0.363, 9.203, 15.385], [1.685, 10.475, 16.44], [7.197, 5.341, 14.566], [10.385, 4.862, 16.693]]}, "run_times": ["melt and quench of 2 cells with the learned potential PET-MAD, 64 runs (154 atoms): 1,990 to 5,156 s each on 4 vCPUs (AMD EPYC, Intel Xeon).", "r²SCAN relaxation, 127 runs (154 atoms): 94 to 569 s each on 16 vCPUs (AMD EPYC, Intel Xeon).", "HSE06 single point, 4 runs (154 atoms): 332 to 412 s each on 16 vCPUs (AMD EPYC)."]}